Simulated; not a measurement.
{"material": "amorphous C₈₉Si₁₁ at 3.146 g/cm³", "family": "covalent amorphous films", "design": {"base": "C", "second": "Si", "second_percent": 11, "third": null, "third_percent": 0, "fourth": null, "fourth_percent": 0, "packing": 100}, "nominal_atomic_percent": {"C": 89.0, "Si": 11.0}, "method": "Learned potentials (NEPs) cooled 6 melts of about 100 atoms (starting temperature 5000 to 5500 K) at 11 to 780 K/ps, at the design's density. Of several coolings of each, the amorphous one of lowest energy was annealed by the learned potential PET-MAD. The amorphous ones were 6 from NEP89. r²SCAN+rVV10 then relaxed each glass's atoms at 0 K. Springs hindered gas molecules from forming while it was hot, and where there is Si they also hinder any O from bonding to C or H. The density is an input. So fast a quench leaves far more dangling bonds than a real film has, and the composition may really crystallise or unmix. VASP then calculated the cells in r²SCAN+rVV10 at one k-point, without spin. A learned potential proposes how the ions follow a strain or a field, and directions in which it slides are pinned. That can leave one cell's modulus a fifth too high. The moduli are Voigt's averages, an upper bound. Neighbours are counted within 0.4 Å of the sum of their covalent radii but not across four-membered rings, and their means are over the atoms other than hydrogen. The mean bond length averages each kind of bond's median, and leaves out bonds to hydrogen. The formation energy is from the elements' crystals and molecules, with no correction. The electrons' responses are plain r²SCAN's. The spectrum is of independent electrons on a finer mesh, with the empty bands raised by HSE06's shift. The index is at 633 nm, from ε∞ in a finite field, with that spectrum's dispersion.", "check_against_measurements": {"summary": "Against measurements on deposited films, at their measured densities, this method's mean error, and its root-mean-square error in a change, were: Young's modulus 15% high and 31% (9 cases, and 4 with no value); index 31% high and 76% (10 cases, and 7 with no value); dielectric constant κ 4% low and 23% (13 cases, and 1 with no value). Over amorphous materials of all sorts, they were 1% high and 2% for 50 bond lengths, and 1% high and 13% for 53 coordination numbers. The index did no better than predicting no change. No formation energy or thermal conductivity was compared.", "properties": {"Young's modulus": {"bar": "missed, with an error in a change of 31%, against a bar of 22% and 143% for predicting no change", "least_change_taken_as_resolved": "37%"}, "dielectric constant κ": {"bar": "missed, with an error in a change of 23%, against a bar of 15% and 40% for predicting no change", "least_change_taken_as_resolved": "27%"}, "mean bond length": {"bar": "missed, with an error in a change of 2.7% among films, against a bar of 2% and 22% for predicting no change", "least_change_taken_as_resolved": "4%"}, "mean coordination number": {"bar": "missed, with an error in a change of 13% (15% among films), against a bar of 10% and 69% for predicting no change", "least_change_taken_as_resolved": "17%"}}, "failed": {"refractive index": "an error in a change of 76%, against a bar of 3.5% and 18% for predicting no change"}}, "density_g_per_cm3": {"mean": 3.146, "standard_error": 0.0, "cells": 6}, "youngs_modulus_gpa": {"mean": 555.802, "standard_error": 9.039, "cells": 6}, "mean_coordination": {"mean": 3.833, "standard_error": 0.021, "cells": 6}, "mean_bond_length_angstrom": {"mean": 1.628, "standard_error": 0.005, "cells": 6}, "formation_energy_ev_per_atom": {"mean": 0.615, "standard_error": 0.014, "cells": 6}, "pressure_gpa": {"mean": 5.746, "standard_error": 1.451, "cells": 6}, "neighbours": {"C": {"C": {"number": 3.3, "median_distance_angstrom": 1.531}, "Si": {"number": 0.461, "median_distance_angstrom": 1.905}}, "Si": {"C": {"number": 3.727, "median_distance_angstrom": 1.905}, "Si": {"number": 0.697, "median_distance_angstrom": 2.4}}}, "notes_on_the_results": {"remarks": ["Cell 1 gave no response to a field. The electrons didn't reach self-consistency.", "Cell 2 gave no response to a field. Its gap in r²SCAN is under 0.25 eV, which is too narrow for a finite field.", "Cell 3 gave no response to a field. The electrons didn't reach self-consistency.", "Cell 4 gave no ions' response. The learned potential, which proposes the ions' moves, kept sliding into other minima.", "HSE06's highest filled and lowest empty levels at Γ, which may be a defect's, lie 0.49, 0.55, 0.86, 1.37 eV apart in the cells. It puts the six levels on each side of the gap 0.61 eV further apart, on average, than r²SCAN does."]}, "run_times": ["melt and quenches on learned NEPs in LAMMPS, and an anneal on PET-MAD-S 1.6, 6 runs (100 atoms): 4,464 to 6,535 s each on 4 vCPUs (AMD EPYC, Intel Xeon).", "r²SCAN+rVV10 relaxation in VASP, 6 runs (100 atoms): 288 to 697 s each on 16 vCPUs (AMD EPYC, Intel Xeon).", "r²SCAN response to a field in VASP, with no result, 3 runs: 32 to 2,610 s each on 16 vCPUs (AMD EPYC).", "r²SCAN+rVV10 elastic constants in VASP, 6 runs (100 atoms): 400 to 1,058 s each on 16 vCPUs (AMD EPYC, Intel Xeon).", "HSE06 levels in VASP, 4 runs (100 atoms): 47 to 104 s each on 16 vCPUs (AMD EPYC).", "r²SCAN optical spectrum in VASP, 4 runs (100 atoms): 177 to 323 s each on 16 vCPUs (AMD EPYC).", "r²SCAN response to a field in VASP (100 atoms): 793 s on 16 vCPUs (AMD EPYC).", "a step, with no result: 270 s on 16 vCPUs (AMD EPYC)."]}